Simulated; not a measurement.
{"formula": "Zn3P2", "space_group": "P4_2/nmc", "property": "the elastic constants, and the bulk, shear and Young's moduli, in a hybrid", "method": {"name": "small strains in a hybrid, starting from the crystal as relaxed in r²SCAN0", "program": "dft", "run_in": "r²SCAN0", "as_run": ["The DFT code strained the relaxed crystal in r²SCAN0. Its stresses are corrected for a coarse k-mesh by runs of r²SCAN."], "in_general": "The crystal is strained slightly along each independent direction, in the hybrid that relaxed it and its own magnetic order. Each cell's atoms are relaxed on a coarse k-mesh, and r²SCAN's change of stress on a fine one corrects for that, except in a magnetic or correlated insulator, or where a strain nearly closes r²SCAN's gap. The moduli are Hill's means at 0 K. The DFT code relaxes the crystal and each strained cell's atoms, and gives the stresses. Our own scripts combine them and fit the constants."}, "notes": ["The DFT code strained the relaxed crystal in r²SCAN0. Its stresses are corrected for a coarse k-mesh by runs of r²SCAN."], "values": {"bulk_modulus_in_GPa": 74, "shear_modulus_in_GPa": 43, "Young's_modulus_in_GPa": 108}, "structure": {"origin_choice": 2, "cell": {"a": 8.046, "c": 11.346}, "sites": [["Zn", "8g", 0.25, 0.0336, 0.1345], ["Zn", "8g", 0.25, 0.5031, 0.397], ["Zn", "8g", 0.25, 0.5338, 0.8565], ["P", "4c", 0.75, 0.25, 0.0029], ["P", "4d", 0.25, 0.25, 0.4948], ["P", "8f", 0.0043, 0.9957, 0.25]], "relaxed_in": "r²SCAN0", "starting_structure": "a measured one from the Crystallography Open Database"}, "notes_on_the_results": {"notes": ["Elastic constants in GPa (atoms relaxed under strains of about 1%, x along a and y in the plane of a and b): C₁₁ = 141, C₁₂ = 31.4, C₁₃ = 51.9, C₃₃ = 117, C₄₄ = 48.8, C₆₆ = 33.4.", "A polycrystal, by Hill's mean: bulk modulus 74.4 GPa, shear modulus 42.9 GPa, Young's modulus 108 GPa, Poisson's ratio 0.26.", "Held at the hybrid's lattice and not its own, and with its atoms relaxed, r²SCAN gives a bulk modulus of 71.9 GPa and a shear modulus of 39.1 GPa."]}, "run_times": {"this_calculation": ["r²SCAN relaxation in a fixed cell for the elastic constants, 5 runs (40 atoms, 72 k-points): from 69 s (4 steps) to 3.3 min (5 steps) on 16 vCPUs, summing to 12 min.", "r²SCAN0 relaxation in a fixed cell for the elastic constants, 4 runs (40 atoms, 4 k-points): from 6.8 min (6 steps) to 18 min (8 steps) on 16 vCPUs (AMD EPYC), summing to 47 min.", "r²SCAN single point for the elastic constants, 4 runs (40 atoms, 4 k-points): 12 to 32 s each on 4 vCPUs, summing to 76 s.", "r²SCAN single point for the elastic constants, 4 runs (40 atoms, 72 k-points): 28 to 41 s each on 16 vCPUs, summing to 2.1 min.", "Together these used 17 vCPU-hours."]}}